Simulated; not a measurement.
{"fragment": "H2O", "formula": "H2O", "face": "Mo(321)", "about": "Part of a network of reactions for the thermal atomic layer deposition of Mo on itself. The slab was cut from the crystal at rev-vdW-DF2's lattice (a = 3.149 Å), and is 8.2 Å thick, with its lowest 45% of atoms held. It has narrow (110) terraces, between close-packed steps. In rev-vdW-DF2's tests of this slab with Cl, CO and an adatom, a finer k-mesh than the energies' moved an energy of adsorption by up to 0.02 eV (0.9%), a wider cell (where the site was the same) by 0.010 eV (0.5%), and more held layers by 0.007 eV (0.4%), where the percentages are of those energies' mean size.", "method": "Plane-wave PAW DFT. rev-vdW-DF2 made the structures and vibrations, from starts that learned potentials proposed, and r²SCAN+rVV10, optB88-vdW and RPBE are single points on those structures. optB88-vdW is close kin to rev-vdW-DF2, so their agreement shows little, and RPBE has no dispersion, so it binds large fragments too weakly. A star marks what is adsorbed. Each fragment is alone in its cell on a clean face, where a film that grows is crowded and rough. Energies are electronic, with no zero-point energy unless they say so. The slab is Mo66, with its lowest 30 atoms held, in a cell of 1.11 nm² by 25 Å, with a dipole correction. Its k-mesh is 2×2 shifted for structures and 3×3 for energies, which are extrapolated from a Gaussian smearing of 0.2 eV. Each energy had a search for lower electronic states. rev-vdW-DF2's also tested for a magnet, and the other methods have spin only where it found one. Free molecules and solids were relaxed in rev-vdW-DF2 too, in cells and meshes of their own, and each method has one cutoff for them and the slab. Atoms count as bonded within 1.22 times the sum of their covalent radii plus 0.1 Å, and hollows of different stacking aren't told apart. Wavenumbers are with the slab held still, so by the reduced mass the stretch of a bond to one of its atoms is too low, by up to about half where that atom is much the lighter.", "search": "The learned potential PET-MAD relaxed 32 starts, which were made by docking it at random sites. It then tried 16 changes to the lowest. Another learned potential relaxed 96 more starts. DFT relaxed 5 of the proposed structures.", "known_errors": ["Against 9 binding energies of H, O and small molecules on Ru, Rh and Ir, derived from measurements, the mean absolute error was 0.33 eV (29% of the mean size) in rev-vdW-DF2, 0.49 (43%) in r²SCAN+rVV10, 0.33 (29%) in optB88-vdW and 0.29 (25%) in RPBE. In rev-vdW-DF2, all of them were too strong. RPBE's error is mostly that of NH₃ and two alkanes, which it binds too weakly or not at all. In rev-vdW-DF2, 7 differences between them of over 0.2 eV (0.61 on average) were 25% off, and 100% had the right sign. So rev-vdW-DF2 missed our pass mark (0.2 eV and 25%, with differences under 50% off and 85% right in sign). Trends between faces are barely tested. No measured case had a halogen, a precursor or a large ligand, or was on Mo or a compound.", "A random 75 early fragments were searched again, about three times as hard and from another seed. In rev-vdW-DF2 that found a state over 0.1 eV lower (3% of a mean formation energy) in 6 of them, by at most 0.8 eV. The larger ones among them had had about 50 to 65 starts on PET-MAD, where later ones have 112."], "adsorption_energy_eV": {"reaction": "H2O(g) → H2O*", "rev-vdW-DF2": -0.85, "r²SCAN+rVV10": -0.98, "optB88-vdW": -0.85, "RPBE": -0.47, "range": "0.51 eV, 65% of their mean size (0.13 eV without RPBE)", "signs": "agree"}, "desorption": {"about": "Whole, by detailed balance with an ideal gas, assuming that every collision sticks with no barrier, on 15 sites a nm². It may react sooner. The adsorbate's atoms vibrate harmonically on a rigid slab, with imaginary modes and those under 50 cm⁻¹ raised to that, which understates the entropy of what is loosely bound.", "°C": [200, 300, 400], "rev-vdW-DF2_zero_point_change_on_adsorbing_eV": 0.07, "free_energy_of_adsorption_at_10_Pa_eV": {"rev-vdW-DF2": [0.23, 0.45, 0.66], "r²SCAN+rVV10": [0.11, 0.32, 0.54], "optB88-vdW": [0.24, 0.45, 0.66], "RPBE": [0.62, 0.83, 1.04]}, "log10_rate_constant_per_s": {"rev-vdW-DF2": [6.8, 8.2, 9.2], "r²SCAN+rVV10": [5.4, 7.1, 8.2], "optB88-vdW": [6.8, 8.2, 9.2], "RPBE": [10.8, 11.5, 12.0], "range": [5.4, 4.4, 3.8], "range_without_RPBE": [1.4, 1.1, 1.0]}}, "in_rev-vdW-DF2": {"bonded": "O to 1 Mo", "bonds_to_the_slab_Å": {"O1–Mo(s)": [2.29]}, "own_bonds_Å": {"O1–H2": 0.99, "O1–H3": 0.98}, "bader_charge_e": -0.04, "bader_charges_e": {"O1": -1.16, "H2": 0.55, "H3": 0.57}, "work_function_eV": {"clean": 4.45, "with_it": 4.22}, "d_band_centre_of_the_bonded_atoms_when_clean_eV": -0.15, "largest_move_of_a_slab_atom_Å": 0.11, "wavenumbers_cm-1": "74 100 197 265 510 582 1529 3283 3586", "poses_and_their_eV_above_it_on_the_structures_mesh": [["O to 1 Mo", 0.0], ["O to 1 Mo", 0.14]], "structure_Å": "O1 0.00 0.00 1.93; H2 0.19 0.86 1.48; H3 0.87 -0.30 2.26; Mo(s) -0.53 -1.22 0.07"}, "run_times": ["a search for a fragment's poses with the learned potential PET-MAD (69 atoms): 110 s on 16 vCPUs (AMD EPYC).", "relaxations with a learned potential, and not DFT (69 atoms): 8 s on one shared H100.", "rev-vdW-DF2 relaxation of a slab, 6 runs (66 to 69 atoms): 29 to 371 s each on 16 vCPUs (AMD EPYC).", "rev-vdW-DF2 single point on a slab, with a search for lower electronic states, 3 runs (66 to 69 atoms): 16 to 536 s each on 16 vCPUs (AMD EPYC).", "r²SCAN+rVV10 single point on a slab, with a search for lower electronic states, 2 runs (66 to 69 atoms): 117 to 221 s each on 16 vCPUs (AMD EPYC).", "optB88-vdW single point on a slab, with a search for lower electronic states, 2 runs (66 to 69 atoms): 36 to 86 s each on 16 vCPUs (AMD EPYC).", "RPBE single point on a slab, with a search for lower electronic states, 2 runs (66 to 69 atoms): 34 to 97 s each on 16 vCPUs (AMD EPYC, Intel Xeon).", "rev-vdW-DF2 force constants of an adsorbate by finite differences in the DFT code (69 atoms): 289 s on 16 vCPUs (AMD EPYC)."]}